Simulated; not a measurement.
{"formula": "Na2SrMnBr8", "space_group": "P2/m", "property": "magnetic ground state among collinear orders", "method": {"name": "r²SCAN+U+rVV10 (U = 1.7 eV on Mn)", "program": "dft", "known_error": "On oxides and halides with a U in our tests, it told rightly whether a magnet has a net moment or is an antiferromagnet in 158 of 184, missed measured ordered moments by 0.3 μB on average, and gave an order to 10 of 11 that really have none. Its competing phases and elements may have used any of our builds. Put on one zero, their energies agreed within 0.13 meV per atom in nine of ten, but about one magnetic run in fifty ended in another state."}, "notes": ["The moments are spins alone, and a site's is that within a sphere whose radius is about 0.4 of its atom's shortest bond.", "A label such as Br1 counts that element's sites, in the structure's order.", "In our tests on five chlorides and bromides, the gap in r²SCAN with a U was up to 1.5 eV too narrow."], "caution": "Some of these results are doubtful; see the notes after them.", "values": {"magnetic_order": "ferromagnetic", "kind_of_order_is_decided_in_this_method": false, "net_moment_μB_per_formula_unit": 3.0, "magnetisation_T": 0.099, "site_moments_μB": {"Mn": 3.66, "Br1": -0.06, "Br2": -0.08, "Br3": -0.1}, "list_of_orders": [{"order": "parallel spins", "energy_meV_per_magnetic_atom": 0}, {"order": "spins opposed in none of the Mn–Mn pairs at 6.16 Å, all at 7.05 Å and none at 8.56 Å", "energy_meV_per_magnetic_atom": 0.3}, {"order": "spins opposed in none of the Mn–Mn pairs at 6.16 Å, none at 7.05 Å and all at 8.56 Å", "energy_meV_per_magnetic_atom": 1.7}, {"order": "spins opposed in none of the Mn–Mn pairs at 6.16 Å, all at 7.05 Å and all at 8.56 Å", "energy_meV_per_magnetic_atom": 1.8}, {"order": "spins opposed in all of the Mn–Mn pairs at 6.16 Å, all at 7.05 Å and all at 8.56 Å", "energy_meV_per_magnetic_atom": 5.1}]}, "structure": {"cell": {"a": 6.164, "b": 8.56, "c": 7.05, "beta": 108.24}, "sites": [["Na", "2i", 0, 0.2505, 0], ["Sr", "1c", 0, 0, 0.5], ["Mn", "1f", 0, 0.5, 0.5], ["Br", "2m", 0.2847, 0, 0.2182], ["Br", "2n", 0.2322, 0.5, 0.2736], ["Br", "4o", 0.2551, 0.293, 0.7122]], "relaxed_in": "r²SCAN+U+rVV10 (U = 1.7 eV on Mn)", "starting_structure": "a calculated one from the Alexandria database"}, "ground_state": {"method": "r²SCAN+U+rVV10", "program": "dft", "energy_above_hull_meV_per_atom": 109}, "notes_on_the_results": {"notes": ["By their coarse meshes of k-points, the list's energies can be several meV off.", "The magnetic order is undecided, since the lowest states are too close to rank with confidence. One of them has opposed spins and no net moment, and the values are for another.", "This is the lowest state found from nine collinear starts. The list's distances and energies, per Mn, are from rougher runs with fewer k-points, on the structure relaxed from parallel spins. With the full k-points, and relaxed only where that promised a gain, the best other state lies 0.3 meV per Mn higher. The gap depends on the order: in r²SCAN+U+rVV10 and on the same k-points, another state, with opposed spins and no net moment, has a gap that is 0.12 eV wider. The list leaves out further states, from +2.9 up.", "The electrons with a U may settle in several states, and this is the lowest that a search found in this cell."]}}